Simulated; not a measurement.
{"property": "core-level binding energies and their shifts (XPS)", "surface": "Si(100)-(2×1), with one OH and one H on each dimer, and every OH on the same side of the row", "species": "HfBr4 (hafnium tetrabromide), adsorbed whole. Its Hf is bonded to 1 O of the surface. It accepts 1 hydrogen bond.", "structure_from": "r²SCAN+rVV10 in our DFT code relaxed it, after a search with a learned potential. It's the lowest structure found in which the adsorbate stays whole, and its reactions, which may lead lower, weren't searched for. In that functional it lies at -1.17 eV from the clean slab and the free adsorbate.", "series": ["Core levels after adsorption of compounds of Hf on Si(100)-(2×1), with one OH and one H on each dimer, and every OH on the same side of the row, changing the ligands", "Core levels after adsorption of the compounds MBr4 on Si(100)-(2×1), with one OH and one H on each dimer, and every OH on the same side of the row, changing the central atom M", "Core levels after adsorption of HfBr4 on Si(100), changing how the surface is ended"], "slab": "The slab was cut from the bulk crystal, with 7 atomic layers and an H-capped back. The lowest 2 layers and their H are held. The best arrangements from annealing with the learned potential PET-MAD-S were at most 0.01 eV lower in DFT. Here its cell has 56 Si, 24 H, 4 O, Hf and 4 Br in all, on 1.18 nm², which makes 0.85 of the added species per nm². The clean face is metastable, as a rearranged form of a slab of 84 atoms lies about 0.8 eV lower in r²SCAN+rVV10.", "definition": "A binding energy is the energy that takes one electron out of that atom's core shell, with the other electrons relaxed and the nuclei held, as in the main line of an X-ray photoelectron spectrum (XPS). It counts from the clean face's vacuum level, with the substrate's own lines held where they are on the clean face, as spectra are aligned in practice. A measured spectrum counts from the sample's Fermi level, and so lies several eV lower, so it's the distances between the lines here, the substrate's included, that compare with one. A shift is this line less the other, so that a positive one is a higher binding energy. Its initial-state part is the change in the depth of the shell's Kohn–Sham level without a hole, and its final-state part is the rest, which is negative where the hole is better screened. Satellites, multiplets and vibrations are left out.", "method": "Plane-wave PAW DFT in VASP 6.6.1, in r²SCAN, HSE06 and PBEsol, all on that one structure, with a cutoff of 450 eV, real-space projectors, Gaussian smearing of 0.05 eV, a shifted 2×2 mesh, and the Coulomb kernel cut off across the vacuum. The PAW files are Si_GW, H, O, Hf_sv_GW and Br_GW. Each energy is the difference of two self-consistent total energies, with and without the hole (ΔSCF). The hole is spherical and has no spin, and the rest of the core is frozen. The runs have no spin. The electron leaves the slab. Our own classical correction turns the thin slab, with a hole in every cell, into a thick solid with one hole. It treats the hole as a charge in a layered dielectric (after Komsa and Pasquarello, Phys. Rev. Lett. 110, 095505, 2013), whose permittivity is the slab's own answer to a field in r²SCAN. With a hole the bands' fillings are held, with few or no empty bands, so VASP's warnings of too few bands and of their order are expected. The energy is minimised until a step gains under 3 meV, or for at most 16 steps (twice, if those still gain over 30), in PBEsol from the ground state's orbitals, and then in each other functional from the last one's. That aims at the state which grows out of the ground state, though where the hole pulls an empty level down, electrons can drift into it. HSE06 took one point of that mesh, plus r²SCAN's change from there to the whole mesh. Charges are Bader's, from critic2, and count the hole's own. They're only a rough guide to a shift, since a hole makes its atom's basin swell, and the border between two atoms of one element moves easily. So a species' gain of Bader electrons overstates what the hole draws from the slab, most of all where its atom is bonded to the surface. A bond here is a distance within about 0.4 Å of the sum of two covalent radii.", "scale": "The calculation gives only differences, so each functional is made to match one measured line of each element, which no shift depends on: Hf 4f7/2 at 14.2 eV from the Fermi level in hafnium (as given by the X-Ray Data Booklet), with HSE06 made to match r²SCAN on HfCl4 gas instead; Br 3d5/2 at 77.36 eV in HBr gas (as given by Beach, 1985); O 1s at 539.9 eV in H2O gas (as given by Ozaki et al., 2016); Si 2p3/2 at 107.1 eV in SiH4 gas (our estimate from the 107.3 eV that Ozaki et al., 2016 give for Si 2p, which we take for the doublet's centre). ", "known_errors": "Our lab check was on bare and ended faces of Si, Ge, diamond and SiC, small organic molecules on Si and Ge, and bare III–V faces. r²SCAN missed 31 measured shifts between two lines of one element in one sample by 0.12 eV on average, or 25% of their mean size (HSE06 by 0.12 eV and PBEsol by 0.14 eV), and by 0.6 at most, and had the right sign in 24 of the 25 of 0.2 eV or more. It missed 6 distances between lines of unlike elements by 0.17 eV on average, or 0.06% (HSE06 by 0.16 eV and PBEsol by 0.24 eV), and by 0.3 at most. In a change of those from one species or surface to another it missed by 0.23 eV, or 25% of the changes' mean size. That met our own marks. It had no case like this one, with such a species on this sort of substrate, so these values' errors may be larger. A transition metal's own line in a compound is less sure: r²SCAN missed 6 measured shifts of Ti, Cr, Fe and Co between gases by 0.45 eV on average, or 18% (HSE06 by 0.30 eV). The scale of Hf is set in a metallic crystal, and carries over to other materials less well. On such scales r²SCAN's binding energies of gases were off from measurements by -0.1 to +0.1 eV for Sn, -1.2 to -0.3 eV for Ti, -1.1 to -0.3 eV for Cr, +0.3 to +0.4 eV for Fe and +0.2 to +0.9 eV for Co (at most 0.3%), and no other element was tested. A distance between such a line and another element's has that error too, and shifts between like compounds should be surer. On the molecules by which we chose the PAW files, r²SCAN's shifts differed on average from those of all-electron PySCF, whose whole core relaxes, by 0.04 eV for Hf (2%; 3 molecules; 0.25 eV in the final-state part alone), 0.08 eV for Br (3%; 4 molecules; 0.01 eV in the final-state part alone), 0.03 eV for O (2%; 8 molecules; 0.05 eV in the final-state part alone) and 0.18 eV for Si (7%; 6 molecules; 0.11 eV in the final-state part alone). In tests on a few insulators and semiconductors, a line moved by 0.03 eV on average and 0.16 at most with the holes twice as far apart, at the same coverage (21 holes, in PBEsol); by 0.03 eV on average and 0.10 at most with a thicker slab (9 holes, in PBEsol); by 0.01 eV on average and 0.08 at most with a finer k-mesh (15 holes, in PBEsol); by 0.03 eV on average and 0.13 at most with a cutoff of 600 eV and exact projectors (9 holes, in r²SCAN). No shift of a surface species from a free molecule was checked against measurements, and such a one also has the error of the face's vacuum level. The lines are for this coverage, and include the field of the species in the other cells. In three PBEsol tests outside metals, a quarter of the coverage moved a line by 0.14 to 0.37 eV, or 14 to 27% of the species' change to the vacuum level. A line also depends on its structure: bonds 0.02 Å shorter moved one molecule's Hf 4f by 0.22 eV.", "substrate": {"about": "Its own lines are of a hole on one atom near the clean slab's middle, which is only 6 Å under its outermost atoms, moved by their initial-state shifts to the mean of that element's atoms there.", "binding_energy_eV": {"Si 2p3/2": {"r²SCAN": 103.57, "HSE06": 103.68, "PBEsol": 103.71}}, "standard_deviation_of_those_atoms'_levels_in_r²SCAN_eV": {"Si": 0.15}, "electronic_permittivity_in_the_slab's_middle_in_r²SCAN": 11.3, "change_of_the_vacuum_level_from_the_clean_face's_in_r²SCAN_eV": 0.89}, "lines": [{"line": "Hf 4f7/2", "atom": "Hf1", "which_is": "Hf in HfBr4, bonded to 4 Br, and to O of the surface", "atoms_like_it_with_itself": 1, "bond_lengths_ang": {"Br": [2.48, 2.48, 2.5, 2.51], "surface O": [2.24]}, "height_over_the_clean_face's_outermost_heavy_atom_ang": 1.9, "doubt": "Its energy was slow to settle, probably as electrons drifted into a level that the hole pulls down. So every functional's value may include some or all of that transfer, and a measured line may be split, or lie higher. ", "binding_energy_eV": {"r²SCAN": 21.83, "HSE06": 21.88, "PBEsol": 21.43}, "shifts": [{"from": "free HfBr4's Hf bonded to 4 Br", "eV": {"r²SCAN": -2.05, "HSE06": -2.0, "PBEsol": -2.07}, "initial-state_part_in_r²SCAN_eV": -0.66, "final-state_part_in_r²SCAN_eV": -1.39}], "in_r²SCAN": {"bader_charge_without_and_with_the_hole_e": [2.25, 2.13], "species'_gain_of_bader_electrons_with_the_hole": 0.25, "correction_for_the_hole's_images_already_included_eV": 3.19}}, {"line": "Br 3d5/2", "atom": "Br2", "which_is": "Br in HfBr4, bonded to Hf", "atoms_like_it_with_itself": 4, "bond_lengths_ang": {"Hf": [2.5]}, "height_over_the_clean_face's_outermost_heavy_atom_ang": 2.8, "binding_energy_eV": {"r²SCAN": 74.05, "HSE06": 74.08, "PBEsol": 74.04}, "shifts": [{"from": "free HfBr4's Br bonded to Hf", "eV": {"r²SCAN": -2.13, "HSE06": -2.13, "PBEsol": -2.15}, "initial-state_part_in_r²SCAN_eV": -1.01, "final-state_part_in_r²SCAN_eV": -1.12}], "in_r²SCAN": {"bader_charge_without_and_with_the_hole_e": [-0.58, 0.12], "species'_gain_of_bader_electrons_with_the_hole": 0.11, "range_of_the_like_atoms'_initial-state_shifts_from_this_one_eV": [-0.29, 0.3], "correction_for_the_hole's_images_already_included_eV": 3.33}}, {"line": "O 1s", "atom": "O3", "which_is": "surface O bonded to H and Si, and to Hf of the species", "atoms_like_it_with_itself": 1, "bond_lengths_ang": {"H": [0.99], "Si": [1.74], "species Hf": [2.24]}, "hydrogen_bonds": ["donated to O, 1.88 Å from the H"], "height_over_the_clean_face's_outermost_heavy_atom_ang": 0.0, "binding_energy_eV": {"r²SCAN": 537.24, "HSE06": 537.23, "PBEsol": 537.14}, "in_r²SCAN": {"bader_charge_without_and_with_the_hole_e": [-1.49, -0.97], "correction_for_the_hole's_images_already_included_eV": 2.9}}], "agreement_of_the_functionals": {"shifts_whose_sign_they_agree_on": 2, "shifts_whose_sign_they_disagree_on": 0, "their_mean_span": "0.05 eV, or 2% of the shifts' mean size"}, "clean_face's_top_atoms'_binding_energies_in_r²SCAN_eV": ["O bonded to H and Si, 0.0 Å deep: 536.60"], "structure": {"about": "In Å, with z along the outward normal. The atoms with lines are numbered, and the rest of the species and the slab's nearest atoms follow.", "cell_ang": [[10.872, 0.0, 0.0], [0.0, 10.872, 0.0], [0.0, 0.0, 25.0]], "atoms": ["Hf1 0.00 0.00 0.00", "Br2 1.40 1.89 0.87", "O3 1.11 0.46 -1.89", "Br -2.07 0.40 -1.31", "Br -1.10 -0.49 2.17", "Br 0.75 -2.36 -0.43", "H 1.72 1.24 -1.79", "Si 1.25 -0.23 -3.48", "H -1.74 -2.72 -1.19", "O 3.03 2.56 -2.03", "H -2.20 3.25 -2.05", "H -5.04 0.37 -2.06", "H 3.37 -2.30 -2.09", "H 3.51 2.89 -1.26", "H 0.50 -5.13 -2.08", "Si 2.09 1.52 -4.82", "Si 2.92 -1.97 -3.47", "O -2.32 -2.97 -1.92", "Si -0.66 -1.17 -4.52"]}, "run_times": ["the ground state of a slab in VASP, in PBEsol and then r²SCAN, with its answer to a field (89 atoms): 698 s on 16 vCPUs (AMD EPYC).", "the ground state of a slab in VASP, in PBEsol and then r²SCAN and then HSE06 (89 atoms): 920 s on 16 vCPUs (AMD EPYC).", "a core hole of a slab in VASP, in PBEsol and then r²SCAN, 3 runs (89 atoms): 287 to 454 s each on 16 vCPUs (AMD EPYC, Intel Xeon).", "a core hole of a slab in VASP, in PBEsol and then r²SCAN and then HSE06, 3 runs (89 atoms): 641 to 715 s each on 16 vCPUs (AMD EPYC, Intel Xeon)."]}